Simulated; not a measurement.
{"formula": "RbK2CrCl6", "space_group": "P2_1/c", "property": "relaxed structure and formation energy", "method": {"name": "r²SCAN+U+rVV10 (U = 1 eV on Cr)", "program": "dft", "known_error": "On oxides and halides with a U in our tests, it missed measured formation enthalpies by 0.03 eV per atom and volumes by 2% on average. Its competing phases and elements may have used any of our builds. Put on one zero, their energies agreed within 0.13 meV per atom in nine of ten, but about one magnetic run in fifty ended in another state."}, "notes": ["A learned potential took the relaxation's first steps, and DFT finished it. No distortion of lower symmetry was looked for, except any that an order of spins or orbitals brings, so the crystal may be unstable against one.", "The hull is built from a list of measured and predicted phases of these elements, in the same method. Most of those were relaxed by a learned potential and then loosely by DFT, which in a few left the potential's cell as it was.", "The energies of the metals with a U, and of O₂, F₂ and Cl₂, each have a shift that is fitted to measured formation enthalpies.", "A label such as Cl1 counts that element's sites, in the structure's order.", "The formation energy is relative to bcc Rb, bcc K, Cr's fitted energy and Cl₂'s fitted energy.", "Our list of phases has no other structure of this formula, so none was compared.", "In our tests on five chlorides and bromides, the gap in r²SCAN with a U was up to 1.5 eV too narrow.", "r²SCAN+U+rVV10 can choose the wrong magnetic order, or give one to a crystal that really has none."], "caution": "Some of these results are doubtful; see the notes after them.", "structure": {"cell": {"a": 7.103, "b": 7.744, "c": 12.64, "beta": 125.96}, "sites": [["Rb", "2a", 0, 0, 0], ["K", "4e", 0.2793, 0.0802, 0.7471], ["Cr", "2d", 0.5, 0, 0.5], ["Cl", "4e", 0.1614, 0.0554, 0.2884], ["Cl", "4e", 0.2756, 0.6578, 0.0492], ["Cl", "4e", 0.4331, 0.2409, 0.0751]], "relaxed_in": "r²SCAN+U+rVV10 (U = 1 eV on Cr)", "before_relaxation": {"source": "a calculated one from the Alexandria database", "space_group": "P2_1/c", "cell": {"a": 7.38, "b": 7.729, "c": 12.801, "beta": 124.15}, "sites": [["Rb", "2a", 0, 0, 0], ["K", "4e", 0.2789, 0.0738, 0.7531], ["Cr", "2d", 0.5, 0, 0.5], ["Cl", "4e", 0.1765, 0.0419, 0.2947], ["Cl", "4e", 0.298, 0.6644, 0.0577], ["Cl", "4e", 0.419, 0.2417, 0.0686]]}}, "values": {"formation_energy_eV_per_atom": -1.925, "energy_above_hull_meV_per_atom": 36, "band_gap_eV": 3.06, "gap_is_direct": false, "least_direct_gap_eV": 3.11, "density_g_per_cm3": 2.53, "volume_Å3_per_atom": 28.14, "magnetic_order": "ferromagnetic", "kind_of_order_is_decided_in_this_method": false, "net_moment_μB_per_formula_unit": 3.0, "dimensions_of_bonding": 3, "is_polar": false, "nearest_neighbours_Å": {"Cr–Cl": 2.36, "K–Cl": 3.07, "Rb–Cl": 3.13}, "neighbours": {"Rb": "6 Cl (2 at 3.13, 2 at 3.14 and 2 at 3.23 Å) [RbCl₆ octahedron, angles 83 to 97°]", "K": "8 Cl at 3.07 to 3.82 Å [1 more Cl at 4.38 Å]", "Cr": "6 Cl (4 at 2.36 and 2 at 2.38 Å) [CrCl₆ octahedron]", "Cl1": "1 Cr at 2.36 Å, 2 K at 3.07 Å and 1 Rb at 3.14 Å", "Cl2": "1 Cr at 2.36 Å, 3 K (1 at 3.10, 1 at 3.34 and 1 at 3.55 Å) and 1 Rb at 3.13 Å", "Cl3": "1 Cr at 2.38 Å, 3 K (1 at 3.16, 1 at 3.26 and 1 at 3.82 Å) and 1 Rb at 3.23 Å"}, "lowest_mixture_of_other_formulas": [{"formula": "Rb3Cr2Cl9", "space_group": "P6_3/mmc", "share_of_atoms": 0.467, "formation_energy_eV_per_atom": -1.846, "structure_is_by_analogy": true}, {"formula": "K3CrCl6", "space_group": "P2_1/c", "share_of_atoms": 0.333, "formation_energy_eV_per_atom": -1.957, "structure_is_by_analogy": true}, {"formula": "KCl", "space_group": "Fm-3m", "share_of_atoms": 0.2, "formation_energy_eV_per_atom": -2.232, "structure_is_from": "the Materials Project"}], "energy_above_that_mixture_meV_per_atom": 36}, "notes_on_the_results": {"notes": ["The magnetic order is undecided, since the lowest states are too close to rank with confidence. The spins lie 7.1 Å or more apart and hardly couple, so they would be paramagnetic at all but the lowest temperatures.", "Occupations of the d shells' natural orbitals, out of 1 for each spin, with U = 1 eV on Cr: Cr, majority 0.99, 0.98 × 2, 0.37, 0.36 and minority 0.25 × 2, 0.08 × 3.", "The band gap is indirect, from the zone-boundary point k = (0.5, 0, −1) to the zone-boundary point k = (0.5, 0.5, −0.5). Both edges of the gap belong to the majority spin. The least direct gap within one spin lies at the zone-boundary point k = (0.5, 0.5, −0.5). Here k is in the reciprocal axes of the conventional cell."]}, "run_times": {"relaxation_and_ground_state": ["The learned potential PET-OMat, first guess at the structure, which DFT may not use (20 atoms): 11 s on 4 vCPUs (AMD EPYC).", "r²SCAN+U+rVV10 single point, 12 runs (spin-polarised): from 12 s (20 atoms, 24 k-points, light settings) to 58 s (20 atoms, 72 k-points) on 16 vCPUs (Intel Xeon), summing to 4.6 min.", "r²SCAN+U+rVV10 single point (20 atoms, 24 k-points, light settings): 29 s on 4 vCPUs (Intel Xeon).", "r²SCAN+U+rVV10 relaxation (20 atoms, 24 k-points, spin-polarised, 7 steps): 22 s on 16 vCPUs (AMD EPYC).", "r²SCAN+U+rVV10 single point with band energies, 2 runs (20 atoms, 72 k-points, spin-polarised): 25 s (bands at 55 k-points) and 38 s (bands at 26 k-points) on 16 vCPUs.", "Together these used 99 vCPU-minutes."]}}